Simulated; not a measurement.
{"formula": "Cu3O3F", "space_group": "P-1", "property": "magnetic ordering temperature, exchange couplings and magnons", "method": {"name": "r²SCAN linear response, with a classical Monte Carlo", "program": "The DFT code and UppASD 6.0.2"}, "notes": ["These values belong to the calculated collinear order, which may well not be the real one, and another order would have others.", "The spins are turned slightly, with all the electrons free to relax, and the energy is mapped on E = −Σ J e·e over pairs of unit vectors, so a positive J favours parallel spins.", "The model leaves out anisotropy, which can hold a collinear order against a small gain.", "The Curie–Weiss temperature is much rougher than an ordering temperature, and can have the wrong sign where couplings compete.", "A coupling's neighbours are the number of such pairs that an atom of its first site has, on average.", "With the same couplings, quantum spins S would have mean-field and Curie–Weiss temperatures (S + 1)/S times as large as these classical ones.", "An element's sites are numbered as they come in the structure.", "The remaining notes are on the crystal's structure and ground state.", "A non-collinear magnetic order, of which none was calculated, may be lower.", "r²SCAN can choose the wrong magnetic order, or give one to a crystal that really has none."], "caution": "The crystal's structure or ground state is in some doubt; see the notes after the results.", "structure": {"cell": {"a": 5.218, "b": 5.339, "c": 5.957, "alpha": 65.58, "beta": 76, "gamma": 87.61}, "sites": [["Cu", "2i", 0.0577, 0.2408, 0.0027], ["Cu", "2i", 0.1381, 0.7401, 0.4805], ["Cu", "2i", 0.4358, 0.3416, 0.2694], ["O", "2i", 0.1115, 0.5561, 0.2702], ["O", "2i", 0.2759, 0.068, 0.2206], ["O", "2i", 0.2347, 0.8299, 0.7179], ["F", "2i", 0.3808, 0.3499, 0.7297]], "relaxed_in": "r²SCAN", "starting_structure": "a calculated one from the Alexandria database"}, "values": {"neel_temperature_K": 43, "mean_field_temperature_K": 149, "curie_weiss_temperature_K": -136, "model_keeps_the_order": false, "magnon_bandwidth_meV": null, "mean_spins_with_what_they_induce_μB": {"Cu1": 0.78, "Cu3": 0.75}, "chief_couplings": [{"pair": "Cu1–Cu1", "distance_Å": 2.68, "neighbours": 1, "spins": "parallel", "J_meV": 0.9}, {"pair": "Cu1–Cu1", "distance_Å": 2.8, "neighbours": 1, "spins": "opposed", "J_meV": -0.9}, {"pair": "Cu1–Cu1", "distance_Å": 5.28, "neighbours": 1, "spins": "parallel", "J_meV": 3.5}, {"pair": "Cu3–Cu3", "distance_Å": 2.86, "neighbours": 1, "spins": "parallel", "J_meV": -0.2}, {"pair": "Cu3–Cu3", "distance_Å": 3.7, "neighbours": 1, "spins": "opposed", "J_meV": -2.6}, {"pair": "Cu3–Cu3", "distance_Å": 5.98, "neighbours": 1, "spins": "opposed", "J_meV": -2.2}, {"pair": "Cu1–Cu3", "distance_Å": 3.0, "neighbours": 1, "spins": "parallel", "J_meV": -1.5}, {"pair": "Cu1–Cu3", "distance_Å": 3.16, "neighbours": 1, "spins": "parallel", "J_meV": -0.8}, {"pair": "Cu1–Cu3", "distance_Å": 3.38, "neighbours": 1, "spins": "opposed", "J_meV": -24.1}, {"pair": "Cu1–Cu3", "distance_Å": 3.58, "neighbours": 1, "spins": "opposed", "J_meV": -5.9}, {"pair": "Cu1–Cu3", "distance_Å": 4.89, "neighbours": 1, "spins": "opposed", "J_meV": -2.6}]}, "ground_state": {"method": "r²SCAN", "program": "dft", "energy_above_hull_meV_per_atom": 108, "magnetic_order": "antiferromagnetic"}, "notes_on_the_results": {"notes": ["In this calculation it is an insulator, with a gap of 0.22 eV. That is judged on a k-mesh, between whose points so narrow a gap may close. The moment on O2 (0.17 μB) counts as induced, and not as a spin. Induced moments are by Hirshfeld's partitioning.", "All of one atom's couplings add up to: Cu1 +38.5, Cu3 +38.0 meV. In such a sum each counts as positive where it favours this order. The model fades them out between 7 and 14 Å, and each sum is of the faded ones, though the chief couplings are given whole. In the model, parallel spins lie 37 meV per spin above this order, with the structure held.", "Cooled in UppASD, the model ends in a spiral or canted state, 0.06 meV per spin below this order. That gain is 0.3% of the cooled state's energy. In that state the Cu1–Cu3 pairs at 5.70 Å that are opposed in this order have a mean cosine of −0.37, and the Cu3–Cu3 pairs at 7.59 Å that are opposed in this order have a mean cosine of +0.23.", "In a classical Monte Carlo (UppASD) the cooled state orders at 43 K, against 149 K in mean field. That state isn't the collinear order that was calculated, but is nearly level with it and has no net moment either, so its temperatures are taken for the crystal's.", "The response is on a k-mesh of 120 points, with a smearing of 0.05 eV.", "On Cu, r²SCAN's magnons are probably too high, as Sr₂CuO₂Cl₂'s are by nearly half.", "The remaining notes are on the crystal's structure and ground state.", "Without a U, the gap in r²SCAN of a compound with moments on an open d shell can be several times too narrow."]}, "run_times": {"this_property": ["r²SCAN single point (28 atoms, 60 k-points, spin-polarised, light settings): 11 s on 16 vCPUs (AMD EPYC).", "r²SCAN single point with exchange couplings (28 atoms, 120 k-points, spin-polarised): 12 min on 16 vCPUs (Intel Xeon).", "UppASD, classical Heisenberg Monte Carlo temperature scan with the model's ground state (8 spins and 1,246 couplings per cell, supercells of some thousands of spins): 9.7 min on 2 vCPUs (AMD EPYC).", "Together these used 3.7 vCPU-hours."]}}